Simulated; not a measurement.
{"formula": "Ba3MnN3", "space_group": "P6_3/m", "property": "plasma frequency and Fermi velocity", "method": {"name": "r²SCAN", "program": "The DFT code and BoltzTraP2 26.3.1", "known_error": "In our tests on 28 metals, its plasma frequencies missed the measured ones by 13% in the median and were mostly too high, most of all in the magnets Fe and FeSn, at 1.7 and 2.6 times the measured."}, "notes": ["BoltzTraP2 interpolated the bands from 189 irreducible k-points. The sums over the Fermi surface are at 300 K, without spin–orbit coupling. The plasma frequency is Drude's, unscreened. All electrons are taken to have one mean free path λ, which isn't calculated. Correlations that make electrons heavier are left out.", "These are the figures of the magnetic order that is given, and can change much with that order.", "The remaining notes are on the crystal's structure and ground state.", "r²SCAN can give a metal moments that are too large, or that the real one lacks, and can choose the wrong order."], "caution": "Some of these results are doubtful; see the notes after them.", "values": {"plasma_frequency_eV": 1.57, "rms_fermi_velocity_1e5_m_per_s": 2.6, "resistivity_times_mean_free_path_1e-16_ohm_m2": 52.2, "lowest_plasma_frequency_eV": 0.41, "highest_plasma_frequency_eV": 2.66, "resistivity_times_mean_free_path_along_best_axis_1e-16_ohm_m2": 18.4, "resistivity_times_mean_free_path_along_worst_axis_1e-16_ohm_m2": 626}, "structure": {"cell": {"a": 8.193, "c": 5.479}, "sites": [["Ba", "6h", 0.3625, 0.0833, 0.25], ["Mn", "2c", "1/3", "2/3", 0.25], ["N", "6h", 0.1332, 0.683, 0.25]], "relaxed_in": "r²SCAN", "starting_structure": "a calculated one from the Materials Project"}, "ground_state": {"method": "r²SCAN", "program": "dft", "energy_above_hull_meV_per_atom": 0, "magnetic_order": "antiferromagnetic"}, "notes_on_the_results": {"notes": ["The plasma frequency is 0.41 eV in the ab plane and 2.66 along c, with a root mean square of 1.57.", "The resistivity times λ is 626 × 10⁻¹⁶ Ω m² in the ab plane and 18.4 along c, with a harmonic mean of 52.2.", "Its free electrons move almost only along one direction. Such a metal often opens a gap by a Peierls distortion, which needs a larger cell or less symmetry than the relaxation allows.", "The remaining notes are on the crystal's structure and ground state.", "Without a U, r²SCAN may turn an insulating nitride with moments into a metal: in our tests HSE06 opened a gap of over 0.3 eV in 12 of 40 such metals."]}, "run_times": {"this_property": ["r²SCAN single point with band energies, 5 runs (14 atoms, 324 k-points, spin-polarised): from 35 s (bands at 40 k-points) to 2.1 min (bands at 320 k-points) on 16 vCPUs (AMD EPYC), summing to 7.0 min.", "BoltzTraP2, band interpolation and Boltzmann transport, 3 runs (14 atoms, 6 bands): from 2 s (40 irreducible k-points) to 2 s (189 irreducible k-points) on 4 vCPUs (Intel Xeon), summing to 6 s.", "Together these used 1.9 vCPU-hours."]}}